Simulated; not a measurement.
{"formula": "La6Mg23N", "space_group": "Fm-3m", "property": "relaxed structure and formation energy", "method": {"name": "r²SCAN", "program": "dft", "known_error": "On alloys and other crystals with few anions or none in our tests, it missed measured formation enthalpies by 0.05 eV per atom and volumes by 1.5% on average. Its competing phases and elements may have used any of our builds. Put on one zero, their energies agreed within 0.13 meV per atom in nine of ten, but about one magnetic run in fifty ended in another state."}, "notes": ["A learned potential took the relaxation's first steps, and DFT finished it. No distortion of lower symmetry was looked for, except any that an order of spins or orbitals brings, so the crystal may be unstable against one.", "The hull is built from a list of measured and predicted phases of these elements, in the same method. Most of those were relaxed by a learned potential and then loosely by DFT, which in a few left the potential's cell as it was.", "The states at the Fermi level are averaged over about 0.1 eV.", "A label such as Mg1 counts that element's sites, in the structure's order.", "The formation energy is relative to double hcp La, hcp Mg and N₂ molecules.", "Our list of phases has no other structure of this formula, so none was compared."], "values": {"formation_energy_eV_per_atom": -0.219, "energy_above_hull_meV_per_atom": 0, "cohesive_energy_eV_per_atom": 2.48, "band_gap_eV": 0.0, "states_at_fermi_level_per_eV_per_atom": 0.61, "unenhanced_sommerfeld_coefficient_mJ_per_K2_per_mol_of_atoms": 1.44, "density_g_per_cm3": 3.07, "volume_Å3_per_atom": 25.35, "magnetic_order": "none", "dimensions_of_bonding": 3, "is_polar": false, "nearest_neighbours_Å": {"La–N": 2.63, "Mg–Mg": 2.96}, "neighbours": {"La": "1 N at 2.63 Å, 12 Mg (4 at 3.54, 4 at 3.76 and 4 at 3.79 Å) and 4 La at 3.72 Å", "Mg1": "8 Mg at 3.03 Å [cube]", "Mg2": "8 Mg (4 at 2.96 and 4 at 3.18 Å) and 4 La at 3.76 Å [icosahedron]", "Mg3": "10 Mg (1 at 3.03, 6 at 3.18 and 3 at 3.50 Å) and 3 La at 3.79 Å", "Mg4": "9 Mg (3 at 2.96 and 6 at 3.18 Å) and 3 La at 3.54 Å [icosahedron]", "N": "6 La at 2.63 Å [NLa₆ octahedron]"}, "lowest_mixture_of_other_formulas": [{"formula": "LaMg3", "space_group": "Fm-3m", "share_of_atoms": 0.473, "formation_energy_eV_per_atom": -0.152, "structure_is_from": "the Materials Project"}, {"formula": "La2Mg17", "space_group": "P6_3/mmc", "share_of_atoms": 0.461, "formation_energy_eV_per_atom": -0.093, "structure_is_from": "the Materials Project"}, {"formula": "LaN", "space_group": "I4mm", "share_of_atoms": 0.067, "formation_energy_eV_per_atom": -1.531, "structure_is_from": "our own calculations"}], "energy_above_that_mixture_meV_per_atom": -2}, "structure": {"cell": {"a": 14.49}, "sites": [["La", "24e", 0.3185, 0, 0], ["Mg", "4a", 0, 0, 0], ["Mg", "24d", 0, 0.25, 0.25], ["Mg", "32f", 0.1206, 0.1206, 0.1206], ["Mg", "32f", 0.3275, 0.3275, 0.3275], ["N", "4b", 0.5, 0.5, 0.5]], "relaxed_in": "r²SCAN", "before_relaxation": {"source": "a guess, made by putting other elements into another crystal's structure, and relaxing or resizing it with learned potentials", "space_group": "Fm-3m", "cell": {"a": 14.462}, "sites": [["La", "24e", 0.3177, 0, 0], ["Mg", "4a", 0, 0, 0], ["Mg", "24d", 0, 0.25, 0.25], ["Mg", "32f", 0.1193, 0.1193, 0.1193], ["Mg", "32f", 0.3268, 0.3268, 0.3268], ["N", "4b", 0.5, 0.5, 0.5]]}}, "notes_on_the_results": {"notes": ["The LaN in the mixture lies 12 meV per atom below a measured form, which is in space group Fm-3m (COD 1537959).", "The relaxed crystal is itself among the listed phases, one built by analogy with a form of La₆Mg₂₃C.", "No lower state came from starting with parallel or opposed spins. The first, coarse run had moments, which died in the relaxation."]}, "run_times": {"relaxation_and_ground_state": ["The learned potential PET-MAD, first guess at the structure, which DFT may not use (30 atoms): 10 s on 4 vCPUs (Intel Xeon).", "r²SCAN single point, 2 runs (30 atoms): 21 s (4×4×4 k-mesh, light settings) and 30 s (16 k-points, spin-polarised) on 4 vCPUs (Intel Xeon).", "r²SCAN single point, 9 runs: from 8 s (30 atoms, 5×5×5 k-mesh) to 60 s (60 atoms, 32 k-points, spin-polarised, light settings) on 16 vCPUs, summing to 4.8 min.", "r²SCAN relaxation, 2 runs (30 atoms, 4×4×4 k-mesh, spin-polarised, 5 steps): 36 s to 1.7 min each on 16 vCPUs.", "r²SCAN single point with band energies (30 atoms, 4×4×4 k-mesh, bands at 32 k-points): 40 s on 16 vCPUs (Intel Xeon).", "Together these used 2.1 vCPU-hours."]}}